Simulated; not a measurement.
{"formula": "Rb2TcIBr5", "space_group": "I4mm", "property": "relaxed structure and formation energy", "method": {"name": "r²SCAN+rVV10", "program": "dft"}, "notes": ["A learned potential took the relaxation's first steps, and DFT finished it. No distortion of lower symmetry was looked for, except any that an order of spins or orbitals brings, so the crystal may be unstable against one.", "The values with spin–orbit coupling rest on a further run, with no atom moved and the spins started along c. All the others leave it out.", "The hull is built from a list of measured and predicted phases of these elements, in the same method. Most of those were relaxed by a learned potential and then loosely by DFT, which in a few left the potential's cell as it was.", "In our tests the cohesive energies of 22 transition metals missed by 0.4 eV per atom on average, and a compound carries its elements' errors in proportion.", "The density takes Tc's mass number as 98.", "A label such as Br1 counts that element's sites, in the structure's order.", "The formation energy is relative to bcc Rb, hcp Tc, solid I₂ and solid Br₂.", "Our list of phases has no other structure of this formula, so none was compared.", "Technetium has no stable isotope, so this crystal is radioactive.", "Its gap is called direct or indirect in the zone of the magnetic cell, which is twice as large as the crystal's primitive cell and folds its bands.", "Without a U, the gap in r²SCAN+rVV10 of a compound with moments on an open d shell can be several times too narrow.", "With spin–orbit coupling a gap in r²SCAN+rVV10 is usually too narrow, so it needn't be nearer the real one than the gap without.", "r²SCAN+rVV10 can choose the wrong magnetic order, or give one to a crystal that really has none."], "values": {"formation_energy_eV_per_atom": -1.242, "energy_above_hull_meV_per_atom": 8, "cohesive_energy_eV_per_atom": 3.15, "band_gap_eV": 1.53, "gap_is_direct": true, "least_direct_gap_eV": 1.53, "density_g_per_cm3": 4.46, "volume_Å3_per_atom": 32.91, "magnetic_order": "antiferromagnetic", "kind_of_order_is_decided_in_this_method": true, "net_moment_μB_per_formula_unit": 0.0, "formation_energy_with_spin_orbit_eV_per_atom": -1.237, "band_gap_with_spin_orbit_eV": 1.33, "dimensions_of_bonding": 3, "is_polar": true, "nearest_neighbours_Å": {"Tc–Br": 2.52, "Tc–I": 2.72, "Rb–I": 3.73}, "neighbours": {"Rb": "2 I at 3.73 Å and 10 Br (6 at 3.74 and 4 at 3.75 Å) [RbI₂Br₁₀ cuboctahedron]", "Tc": "5 Br (4 at 2.52 and 1 at 2.54 Å) and 1 I at 2.72 Å [TcBr₅I octahedron]", "I": "1 Tc at 2.72 Å and 4 Rb at 3.73 Å", "Br1": "1 Tc at 2.54 Å and 4 Rb at 3.74 Å", "Br2": "1 Tc at 2.52 Å and 4 Rb (2 at 3.74 and 2 at 3.75 Å)"}, "lowest_mixture_of_other_formulas": [{"formula": "Rb2TcBr6", "space_group": "Fm-3m", "share_of_atoms": 0.833, "formation_energy_eV_per_atom": -1.314, "structure_is_by_analogy": true}, {"formula": "Rb2TcI6", "space_group": "Fm-3m", "share_of_atoms": 0.167, "formation_energy_eV_per_atom": -0.931, "structure_is_from": "the Materials Project"}], "energy_above_that_mixture_meV_per_atom": 8}, "structure": {"cell": {"a": 7.469, "c": 10.618}, "sites": [["Rb", "4b", 0, 0.5, 0], ["Tc", "2a", 0, 0, 0.2485], ["I", "2a", 0, 0, 0.5042], ["Br", "2a", 0, 0, 0.0092], ["Br", "8c", 0.2385, 0.2385, 0.2506]], "relaxed_in": "r²SCAN+rVV10", "before_relaxation": {"source": "a calculated one from the Alexandria database", "space_group": "I4mm", "cell": {"a": 7.756, "c": 10.879}, "sites": [["Rb", "4b", 0, 0.5, 0], ["Tc", "2a", 0, 0, 0.2492], ["I", "2a", 0, 0, 0.5011], ["Br", "2a", 0, 0, 0.0146], ["Br", "8c", 0.2316, 0.2316, 0.2505]]}}, "notes_on_the_results": {"on_the_method": {"known_error": "On compounds with a large volume per atom in our tests, it missed measured formation enthalpies by 0.06 eV per atom and volumes by 1.7% on average. Its competing phases and elements may have used any of our builds. Put on one zero, their energies agreed within 0.13 meV per atom in nine of ten, but about one magnetic run in fifty ended in another state."}}, "run_times": {"relaxation_and_ground_state": ["The learned potential PET-MAD, first guess at the structure, which DFT may not use (9 atoms): 11 s on 4 vCPUs (AMD EPYC).", "r²SCAN+rVV10 single point, 9 runs: from 7 s (9 atoms, 3×3×3 k-mesh, light settings) to 42 s (9 atoms, 128 k-points, spin-polarised) on 4 vCPUs, summing to 3.3 min.", "r²SCAN+rVV10 single point, 2 runs (18 atoms, spin-polarised): 9 s (16 k-points, light settings) and 11 s (64 k-points) on 16 vCPUs (AMD EPYC).", "r²SCAN+rVV10 relaxation (9 atoms, 3×3×3 k-mesh, spin-polarised, 5 steps): 21 s on 4 vCPUs (AMD EPYC).", "r²SCAN+rVV10 single point with band energies, 3 runs (18 atoms, spin-polarised): from 10 s (18 k-points, bands at 10 k-points) to 23 s (64 k-points, bands at 22 k-points) on 16 vCPUs, summing to 56 s.", "r²SCAN+rVV10+SOC single point with band energies, 2 runs (18 atoms, 18 k-points): 19 s (bands at 10 k-points) and 31 s (with a search for the band edges over many further k-points) on 16 vCPUs.", "Together these used 49 vCPU-minutes."]}}